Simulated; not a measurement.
{"series": "on hydroxylated monoclinic HfO₂(-111), with 2.3 terminal OH and 2.3 bridging OH per nm²: SiH(NMe₂)₃ loses one NMe₂ after another, the first as it arrives from the gas", "what_changes": "the number of ligands already lost", "about": "These values are gathered from the members' own records, and the series may have further members that aren't given here. A pair of members is compared in the methods that have both. The methods disagree on it if two put it in opposite orders, each by more than any stated margin, and it's otherwise too close to tell if one is within that margin. Signs are counted likewise. A percentage is null where the mean size is within the margin. Agreement between methods doesn't show that they're right.", "quantities": [{"quantity": "the barrier from the lowest earlier minimum on the surface to the saddle, in eV", "methods_and_checks": ["Plane-wave PAW DFT on slabs in VASP 6.6.1, with no zero-point terms. A learned potential proposed the structures, r²SCAN+rVV10 converged them, and any other method is a single point on those. This sort of step missed our check against measurements. Against 4 measured apparent activation energies, of silanes with silica's OH and of water with Al–CH₃, with zero-point terms added, r²SCAN+rVV10 was off by 0.27 eV on average (31% of their mean size), and too low in 2. On the same structures the error was 0.26 eV (30%) in HSE06-D3(BJ), 0.28 eV (33%) in rev-vdW-DF2, 0.48 eV (56%) in RPBE. Of 5 differences over 0.3 eV between those cases, r²SCAN+rVV10 had the right sign in 3, and was off by 0.45 eV (55%) on average. One reference was measured in supercritical CO₂, and one is our slope through two measured rates. No barrier of a metal precursor, or on a nitride, was checked. As a rough test of energies, one molecule's ligand exchanges in r²SCAN+rVV10 released this share of a whole cycle's measured heat, which includes the film's condensation: 72% for Al₂O₃. These checks, and any counts of repeated searches, are from calculations in our DFT code, another code. On our DFT code's structures for 81 cases, VASP's barriers and energies differed from that code's by a mean 0.016 eV in r²SCAN+rVV10 (1.4% of their mean size), by 0.009 eV or less in HSE06-D3(BJ) and RPBE (under 1%), and by 0.031 eV in rev-vdW-DF2 (3%). In the 38 quickest of 64 cases that were repeated whole, r²SCAN+rVV10's values differed by a median 0.013 eV (1%). But three of those searches ended with another path or site, and had values up to fourfold, or 1.5 eV, apart. RPBE has no dispersion term, so can put a state that dispersion binds, as it does a large adsorbed molecule, far too high. The methods' agreement is therefore also counted without it."], "members": [{"member": "0", "note": "Its own record lists a doubt.", "r²SCAN+rVV10": 0.44, "HSE06-D3(BJ)": 0.46, "rev-vdW-DF2": 0.48, "RPBE": 1.17}, {"member": "1", "note": "Its own record lists a doubt.", "r²SCAN+rVV10": 0.96, "HSE06-D3(BJ)": 0.96, "rev-vdW-DF2": 0.93, "RPBE": 1.14}], "agreement": {"margin": 0.03, "all methods but RPBE": {"on_each_member's_sign": {"agree": 2, "disagree": 0}, "on_each_pair's_order": {"agree": 1, "disagree": 0}}, "all methods": {"on_each_member's_sign": {"agree": 2, "disagree": 0}, "on_each_pair's_order": {"agree": 0, "disagree": 0, "too_close_to_tell": 1}}, "HSE06-D3(BJ) against r²SCAN+rVV10": {"on_each_member's_sign": {"agree": 2, "disagree": 0}, "on_each_pair's_order": {"agree": 1, "disagree": 0}, "mean_difference": 0.01, "mean_absolute_difference_as_percent_of_the_mean_size": 1.4, "mean_absolute_difference_in_changes_between_members_as_percent_of_their_mean_size": 3.8}, "rev-vdW-DF2 against r²SCAN+rVV10": {"on_each_member's_sign": {"agree": 2, "disagree": 0}, "on_each_pair's_order": {"agree": 1, "disagree": 0}, "mean_difference": 0.005, "mean_absolute_difference_as_percent_of_the_mean_size": 5.0, "mean_absolute_difference_in_changes_between_members_as_percent_of_their_mean_size": 13.5}, "RPBE against r²SCAN+rVV10": {"on_each_member's_sign": {"agree": 2, "disagree": 0}, "on_each_pair's_order": {"agree": 0, "disagree": 0, "too_close_to_tell": 1}, "mean_difference": 0.455, "mean_absolute_difference_as_percent_of_the_mean_size": 65.0, "mean_absolute_difference_in_changes_between_members_as_percent_of_their_mean_size": 105.8}}}, {"quantity": "the largest rise on the whole way from the reactants to the products, any desorption included, in eV", "methods_and_checks": ["Plane-wave PAW DFT on slabs in VASP 6.6.1, with no zero-point terms. A learned potential proposed the structures, r²SCAN+rVV10 converged them, and any other method is a single point on those. This sort of step missed our check against measurements. Against 4 measured apparent activation energies, of silanes with silica's OH and of water with Al–CH₃, with zero-point terms added, r²SCAN+rVV10 was off by 0.27 eV on average (31% of their mean size), and too low in 2. On the same structures the error was 0.26 eV (30%) in HSE06-D3(BJ), 0.28 eV (33%) in rev-vdW-DF2, 0.48 eV (56%) in RPBE. Of 5 differences over 0.3 eV between those cases, r²SCAN+rVV10 had the right sign in 3, and was off by 0.45 eV (55%) on average. One reference was measured in supercritical CO₂, and one is our slope through two measured rates. No barrier of a metal precursor, or on a nitride, was checked. As a rough test of energies, one molecule's ligand exchanges in r²SCAN+rVV10 released this share of a whole cycle's measured heat, which includes the film's condensation: 72% for Al₂O₃. These checks, and any counts of repeated searches, are from calculations in our DFT code, another code. On our DFT code's structures for 81 cases, VASP's barriers and energies differed from that code's by a mean 0.016 eV in r²SCAN+rVV10 (1.4% of their mean size), by 0.009 eV or less in HSE06-D3(BJ) and RPBE (under 1%), and by 0.031 eV in rev-vdW-DF2 (3%). In the 38 quickest of 64 cases that were repeated whole, r²SCAN+rVV10's values differed by a median 0.013 eV (1%). But three of those searches ended with another path or site, and had values up to fourfold, or 1.5 eV, apart. RPBE has no dispersion term, so can put a state that dispersion binds, as it does a large adsorbed molecule, far too high. The methods' agreement is therefore also counted without it."], "members": [{"member": "0", "note": "Its own record lists a doubt.", "r²SCAN+rVV10": 0.44, "HSE06-D3(BJ)": 0.46, "rev-vdW-DF2": 0.48, "RPBE": 1.98}, {"member": "1", "note": "Its own record lists a doubt.", "r²SCAN+rVV10": 0.96, "HSE06-D3(BJ)": 0.96, "rev-vdW-DF2": 0.93, "RPBE": 1.14}], "agreement": {"margin": 0.03, "all methods but RPBE": {"on_each_member's_sign": {"agree": 2, "disagree": 0}, "on_each_pair's_order": {"agree": 1, "disagree": 0}}, "all methods": {"on_each_member's_sign": {"agree": 2, "disagree": 0}, "on_each_pair's_order": {"agree": 0, "disagree": 1}}, "HSE06-D3(BJ) against r²SCAN+rVV10": {"on_each_member's_sign": {"agree": 2, "disagree": 0}, "on_each_pair's_order": {"agree": 1, "disagree": 0}, "mean_difference": 0.01, "mean_absolute_difference_as_percent_of_the_mean_size": 1.4, "mean_absolute_difference_in_changes_between_members_as_percent_of_their_mean_size": 3.8}, "rev-vdW-DF2 against r²SCAN+rVV10": {"on_each_member's_sign": {"agree": 2, "disagree": 0}, "on_each_pair's_order": {"agree": 1, "disagree": 0}, "mean_difference": 0.005, "mean_absolute_difference_as_percent_of_the_mean_size": 5.0, "mean_absolute_difference_in_changes_between_members_as_percent_of_their_mean_size": 13.5}, "RPBE against r²SCAN+rVV10": {"on_each_member's_sign": {"agree": 2, "disagree": 0}, "on_each_pair's_order": {"agree": 0, "disagree": 1}, "mean_difference": 0.86, "mean_absolute_difference_as_percent_of_the_mean_size": 122.9, "mean_absolute_difference_in_changes_between_members_as_percent_of_their_mean_size": 261.5}}}, {"quantity": "the reaction energy, in eV", "methods_and_checks": ["Plane-wave PAW DFT on slabs in VASP 6.6.1, with no zero-point terms. A learned potential proposed the structures, r²SCAN+rVV10 converged them, and any other method is a single point on those. This sort of step missed our check against measurements. Against 4 measured apparent activation energies, of silanes with silica's OH and of water with Al–CH₃, with zero-point terms added, r²SCAN+rVV10 was off by 0.27 eV on average (31% of their mean size), and too low in 2. On the same structures the error was 0.26 eV (30%) in HSE06-D3(BJ), 0.28 eV (33%) in rev-vdW-DF2, 0.48 eV (56%) in RPBE. Of 5 differences over 0.3 eV between those cases, r²SCAN+rVV10 had the right sign in 3, and was off by 0.45 eV (55%) on average. One reference was measured in supercritical CO₂, and one is our slope through two measured rates. No barrier of a metal precursor, or on a nitride, was checked. As a rough test of energies, one molecule's ligand exchanges in r²SCAN+rVV10 released this share of a whole cycle's measured heat, which includes the film's condensation: 72% for Al₂O₃. These checks, and any counts of repeated searches, are from calculations in our DFT code, another code. On our DFT code's structures for 81 cases, VASP's barriers and energies differed from that code's by a mean 0.016 eV in r²SCAN+rVV10 (1.4% of their mean size), by 0.009 eV or less in HSE06-D3(BJ) and RPBE (under 1%), and by 0.031 eV in rev-vdW-DF2 (3%). In the 38 quickest of 64 cases that were repeated whole, r²SCAN+rVV10's values differed by a median 0.013 eV (1%). But three of those searches ended with another path or site, and had values up to fourfold, or 1.5 eV, apart. RPBE has no dispersion term, so can put a state that dispersion binds, as it does a large adsorbed molecule, far too high. The methods' agreement is therefore also counted without it."], "members": [{"member": "0", "note": "Its own record lists a doubt.", "r²SCAN+rVV10": -1.76, "HSE06-D3(BJ)": -1.86, "rev-vdW-DF2": -1.53, "RPBE": -0.54}, {"member": "1", "note": "Its own record lists a doubt.", "r²SCAN+rVV10": 0.1, "HSE06-D3(BJ)": 0.11, "rev-vdW-DF2": 0.07, "RPBE": -0.54}], "agreement": {"margin": 0.03, "all methods but RPBE": {"on_each_member's_sign": {"agree": 2, "disagree": 0}, "on_each_pair's_order": {"agree": 1, "disagree": 0}}, "all methods": {"on_each_member's_sign": {"agree": 1, "disagree": 1}, "on_each_pair's_order": {"agree": 0, "disagree": 0, "too_close_to_tell": 1}}, "HSE06-D3(BJ) against r²SCAN+rVV10": {"on_each_member's_sign": {"agree": 2, "disagree": 0}, "on_each_pair's_order": {"agree": 1, "disagree": 0}, "mean_difference": -0.045, "mean_absolute_difference_as_percent_of_the_mean_size": 5.9, "mean_absolute_difference_in_changes_between_members_as_percent_of_their_mean_size": 5.9}, "rev-vdW-DF2 against r²SCAN+rVV10": {"on_each_member's_sign": {"agree": 2, "disagree": 0}, "on_each_pair's_order": {"agree": 1, "disagree": 0}, "mean_difference": 0.1, "mean_absolute_difference_as_percent_of_the_mean_size": 14.0, "mean_absolute_difference_in_changes_between_members_as_percent_of_their_mean_size": 14.0}, "RPBE against r²SCAN+rVV10": {"on_each_member's_sign": {"agree": 1, "disagree": 1}, "on_each_pair's_order": {"agree": 0, "disagree": 0, "too_close_to_tell": 1}, "mean_difference": 0.29, "mean_absolute_difference_as_percent_of_the_mean_size": 100.0, "mean_absolute_difference_in_changes_between_members_as_percent_of_their_mean_size": 100.0}}}]}